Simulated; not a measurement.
{"formula": "C31H32BrN3O3", "space_group": "P1", "property": "band gap under pressure", "method": {"name": "r²SCAN+rVV10, from cells of slightly less and more volume with the shape and atoms relaxed, at 0 K", "program": "dft", "known_error": "In our tests of r²SCAN on nine mostly stiff crystals without moments, the gap's dE/d ln V was on average 1.0 eV from the measured one and its dE/dP 7 meV per GPa, though a soft crystal's error per GPa can be many times that."}, "notes": ["Its molecules, chains or layers are only weakly bound to one another, so the modulus, and any slope per GPa, is rough.", "The remaining notes are on the crystal's structure and ground state.", "In a crystal of molecules, the gap in r²SCAN+rVV10 was typically 35 to 45% narrower than by G₀W₀ in our tests."], "caution": "Some of these results are doubtful; see the notes after them.", "values": {"gap_slope_with_pressure_meV_per_GPa": -86.2, "gap_slope_with_log_volume_eV": 0.98, "least_direct_gap_slope_with_log_volume_eV": 0.92, "hydrostatic_bulk_modulus_GPa": 11.4}, "structure": {"cell": {"a": 7.707, "b": 9.279, "c": 9.648, "alpha": 90.07, "beta": 102.97, "gamma": 104.33}, "sites": [["C", "1a", 0, 0, 0], ["C", "1a", 0.0068, 0.2516, 0.4718], ["C", "1a", 0.0964, 0.6088, 0.1713], ["C", "1a", 0.1441, 0.6937, 0.4907], ["C", "1a", 0.1496, 0.3017, 0.7657], ["C", "1a", 0.1681, 0.8165, 0.0071], ["C", "1a", 0.2018, 0.6804, 0.0638], ["C", "1a", 0.2332, 0.4127, 0.2879], ["C", "1a", 0.2714, 0.2931, 0.6646], ["C", "1a", 0.2883, 0.6571, 0.4219], ["C", "1a", 0.3069, 0.3461, 0.4268], ["C", "1a", 0.3314, 0.628, 0.0186], ["C", "1a", 0.3748, 0.9241, 0.3462], ["C", "1a", 0.3869, 0.8439, 0.8771], ["C", "1a", 0.4183, 0.7888, 0.3753], ["C", "1a", 0.4266, 0.707, 0.9209], ["C", "1a", 0.4835, 0.9266, 0.7832], ["C", "1a", 0.4863, 0.0326, 0.2827], ["C", "1a", 0.5572, 0.6547, 0.8675], ["C", "1a", 0.5792, 0.7669, 0.3453], ["C", "1a", 0.5851, 0.2777, 0.0099], ["C", "1a", 0.6103, 0.8747, 0.7309], ["C", "1a", 0.6117, 0.367, 0.1329], ["C", "1a", 0.6438, 0.7377, 0.7731], ["C", "1a", 0.6439, 0.0085, 0.2503], ["C", "1a", 0.6919, 0.8753, 0.2836], ["C", "1a", 0.723, 0.3001, 0.9347], ["C", "1a", 0.7761, 0.4744, 0.1818], ["C", "1a", 0.8863, 0.4092, 0.9832], ["C", "1a", 0.8891, 0.2564, 0.5774], ["C", "1a", 0.9159, 0.4954, 0.1082], ["H", "1a", 0.0089, 0.1348, 0.451], ["H", "1a", 0.065, 0.5905, 0.5238], ["H", "1a", -0.0149, 0.0035, 0.8852], ["H", "1a", 0.0577, 0.6997, 0.2181], ["H", "1a", 0.1118, 0.0929, 0.0546], ["H", "1a", 0.0492, 0.7466, 0.4203], ["H", "1a", 0.1459, 0.4187, 0.7788], ["H", "1a", 0.211, 0.7691, 0.5848], ["H", "1a", 0.2007, 0.2627, 0.8698], ["H", "1a", 0.2506, 0.944, 0.3685], ["H", "1a", 0.2816, 0.177, 0.6532], ["H", "1a", 0.3114, 0.2331, 0.3957], ["H", "1a", 0.3705, 0.6011, 0.4997], ["H", "1a", 0.3626, 0.5256, 0.0575], ["H", "1a", 0.4098, 0.3644, 0.707], ["H", "1a", 0.4484, 0.408, 0.4765], ["H", "1a", 0.4467, 0.1348, 0.2552], ["H", "1a", 0.4527, 0.031, 0.7507], ["H", "1a", 0.4593, 0.1899, 0.9748], ["H", "1a", 0.5027, 0.3529, 0.1893], ["H", "1a", 0.5883, 0.5509, 0.9017], ["H", "1a", 0.6129, 0.6611, 0.3675], ["H", "1a", 0.684, 0.9382, 0.6584], ["H", "1a", 0.7071, 0.2317, 0.8394], ["H", "1a", 0.7279, 0.0927, 0.1986], ["H", "1a", 0.7531, 0.18, 0.5401], ["H", "1a", 0.8142, 0.8552, 0.2577], ["H", "1a", 0.7976, 0.5421, 0.2791], ["H", "1a", 0.872, 1.0041, 1.0278], ["H", "1a", 0.8728, 0.37, 0.5893], ["H", "1a", 0.9459, 0.2925, 0.3709], ["H", "1a", 0.9934, 0.4249, 0.9252], ["O", "1a", 0.0338, 0.8609, 0.0488], ["O", "1a", 0.1958, 0.3381, 0.1746], ["O", "1a", 0.9678, 0.2111, 0.7126], ["N", "1a", 0.1929, 0.3446, 0.5278], ["N", "1a", 0.2047, 0.5507, 0.2954], ["N", "1a", 0.2578, 0.8966, 0.922], ["Br", "1a", 0.8163, 0.6667, 0.6961]], "relaxed_in": "r²SCAN+rVV10", "starting_structure": "a measured one from the Crystallography Open Database"}, "ground_state": {"method": "r²SCAN+rVV10", "program": "dft", "energy_above_hull_meV_per_atom": 206, "band_gap_eV": 3.18, "magnetic_order": "none"}, "notes_on_the_results": {"notes": ["With 2% less and more volume (steps of 0.02 in ln V), and the shape and atoms relaxed, the pressure changes by +0.25 and −0.20 GPa, which is a bulk modulus of 11.4 GPa. Each 1% of volume changes a by 0.41%, b by 0.32% and c by 0.27%, and the angles too.", "The r²SCAN+rVV10 gap changes by −19 meV when squeezed and by +20 meV when stretched, so dE/d ln V is 0.98 eV and dE/dP is −86.2 meV per GPa.", "The least direct gap changes by −18 meV when squeezed and by +19 meV when stretched, so its dE/d ln V is 0.92 eV and its dE/dP is −81.5 meV per GPa.", "A slope of under 1 eV in the volume is within the method's error, so even its sign is unsure.", "The remaining notes are on the crystal's structure and ground state.", "Its volume ends 6% smaller than in the measured structure from which it began. The calculation leaves out thermal and zero-point expansion."]}, "run_times": {"this_property": ["r²SCAN+rVV10 relaxation in a fixed cell, 11 runs (70 atoms, 72 k-points): from 1.7 min (1 step) to 8.4 min (9 steps) on 16 vCPUs (Intel Xeon), summing to 56 min.", "r²SCAN+rVV10 single point with band energies, 3 runs (70 atoms, 18 k-points, bands at 66 k-points): 47 to 72 s each on 16 vCPUs (Intel Xeon), summing to 2.8 min.", "Together these used 16 vCPU-hours."]}}